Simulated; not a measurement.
{"formula": "CoSnTeO6", "space_group": "P-31c", "property": "lattice thermal conductivity", "of": {"temperature_K": 600}, "method": {"name": "the phonons' Boltzmann equation with three-phonon, four-phonon and isotope scattering but none by spins, and wave-like tunnelling between branches, on forces from r²SCAN+U", "program": "The DFT code, phono3py 4.13 and FourPhonon 1.3, with our own scripts for the force constants", "known_error": "In our test of r²SCAN near 300 K on 44 crystals that are bonded in three dimensions, it lay typically 13% above single crystals' measured values and 50% above polycrystals', and one in ten was off by a factor of 2. None of those was a metal or a magnet, or held hydrogen."}, "notes": ["The crystal is taken as perfectly ordered, and any mixing of its elements on one kind of site, as in a solid solution, would usually lower the conductivity, and greatly if their masses differ widely.", "The conductivity is a mean over directions, for the perfect lattice as it is at 0 K, whether or not that survives to this temperature.", "The force constants were fitted to the forces in 78 randomly displaced supercells, with Born charges found by perturbation theory with PBEsol+U, on the crystal as relaxed in that, with a U of 3.32 eV on Co.", "The forces are those of the antiferromagnetic state that was calculated, at 0 K. Heat that the spins carry is left out, and so is their scattering of phonons. That scattering would lower the lattice's part, above all where the spins are disordered. In our test at 300 K, MnF₂, MnO and MnTe, and NiO and Fe₂O₃ with a U, came out at 0.7 to 1.4 times their measured conductivities, but Cr₂O₃ at 3.4 times.", "The strongest bonds set the cubic forces' share, which says little of a loosely held atom.", "The carriers' medians are weighted by the heat that each mode carries, and that of the free path needn't be the product of the other two. These medians follow whichever modes still carry the heat, so more scattering can raise them.", "Branches are counted from the lowest at each wavevector.", "The phonons' mesh has 405 wavevectors, and a listed mode's share of the heat is that of all its equivalent wavevectors together. The modes nearest Γ also stand for the longer waves that the mesh misses, so their shares, and those of the lowest frequencies, depend on the mesh.", "Tunnelling between branches is in the conductivity, and is left out of the shares of the heat and of the medians.", "The heat capacity and the diffusivity too are the vibrations' alone.", "Wavevectors q are in the reciprocal axes of the conventional cell.", "The values leave out spin–orbit coupling.", "The remaining notes are on the crystal's structure and ground state.", "In our tests on oxides, the gap in r²SCAN with a U missed measured ones by 0.5 eV on average, and was about as often too wide as too narrow.", "r²SCAN+U can choose the wrong magnetic order, or give one to a crystal that really has none."], "values": {"conductivity_W_per_m_K": 4.0, "conductivity_by_axis_W_per_m_K": {"a": 4.3, "b": 4.3, "c": 3.2}, "isotopically_pure_conductivity_W_per_m_K": 4.0, "conductivity_in_100_nm_grains_W_per_m_K": 3.2, "conductivity_by_axis_within_one_100_nm_grain_W_per_m_K": {"a": 3.4, "b": 3.4, "c": 2.6}, "frequency_below_which_heat_is_carried_in_100_nm_grains_cm-1": {"50%": 85, "90%": 289}, "percent_of_heat_by_the_lowest_three_branches_in_100_nm_grains": 50, "lattice_thermal_diffusivity_mm2_per_s": 1.2, "isochoric_heat_capacity_MJ_per_m3_K": 3.26, "heat_carriers": {"median_free_path_nm": 18, "median_speed_km_per_s": 3.0, "median_lifetime_ps": 4.9, "percent_of_heat_capacity_that_carries_half_the_heat": 0.82}, "frequency_below_which_heat_is_carried_cm-1": {"50%": 70, "90%": 257}, "percent_of_heat_by_frequency_cm-1": {"0 to 50": 23, "50 to 100": 44, "100 to 150": 14, "150 to 200": 6, "200 to 250": 4, "250 to 300": 3, "300 to 350": 2, "over 350": 5}, "percent_of_heat_by_branch": {"1": 12, "2": 28, "3": 19, "4": 6, "5": 10, "6": 3, "7 to 54": 23}, "modes_that_carry_the_most_heat": [{"branch": 3, "at": "q = (1/9, 0, 0)", "equivalent_wavevectors": 6, "frequency_cm-1": 56, "speed_km_per_s": 6.7, "lifetime_ps": 12, "percent_of_heat": 7.9}, {"branch": 2, "at": "q = (1/9, 0, 1/5)", "equivalent_wavevectors": 12, "frequency_cm-1": 35, "speed_km_per_s": 3.2, "lifetime_ps": 25, "percent_of_heat": 6.3}, {"branch": 2, "at": "q = (1/9, 0, 0)", "equivalent_wavevectors": 6, "frequency_cm-1": 28, "speed_km_per_s": 3.4, "lifetime_ps": 35, "percent_of_heat": 6.0}, {"branch": 3, "at": "q = (1/9, 0, 1/5)", "equivalent_wavevectors": 12, "frequency_cm-1": 64, "speed_km_per_s": 5.9, "lifetime_ps": 6.3, "percent_of_heat": 5.6}, {"branch": 1, "at": "q = (1/9, 0, 1/5)", "equivalent_wavevectors": 12, "frequency_cm-1": 35, "speed_km_per_s": 3.3, "lifetime_ps": 9.4, "percent_of_heat": 2.6}, {"branch": 2, "at": "q = (1/9, 0, 2/5)", "equivalent_wavevectors": 12, "frequency_cm-1": 55, "speed_km_per_s": 3.0, "lifetime_ps": 14, "percent_of_heat": 2.5}, {"branch": 3, "at": "q = (0, 0, 1/5)", "equivalent_wavevectors": 2, "frequency_cm-1": 37, "speed_km_per_s": 4.8, "lifetime_ps": 21, "percent_of_heat": 2.5}, {"branch": 5, "at": "q = (2/9, 0, 1/5)", "equivalent_wavevectors": 12, "frequency_cm-1": 112, "speed_km_per_s": 5.5, "lifetime_ps": 3.6, "percent_of_heat": 2.1}], "heat_capacity_weighted_anharmonic_linewidth_percent_of_frequency": 2.6, "cubic_forces_at_classical_thermal_displacements_percent_of_harmonic": 17, "four_phonon_percent_of_heat_carrying_phonons_scattering": 10, "tunnelling_percent_of_conductivity": 10}, "structure": {"cell": {"a": 5.216, "c": 8.913}, "sites": [["Co", "2b", 0, 0, 0], ["Sn", "2c", "1/3", "2/3", 0.25], ["Te", "2d", "2/3", "1/3", 0.25], ["O", "12i", 0.0189, 0.3603, 0.631]], "relaxed_in": "r²SCAN+U (U = 2.3 eV on Co)", "starting_structure": "a calculated one from the Alexandria database"}, "ground_state": {"method": "r²SCAN+U", "program": "dft", "energy_above_hull_meV_per_atom": 63, "magnetic_order": "antiferromagnetic"}, "notes_on_the_results": {"notes": ["The conductivity would be 12% higher without four-phonon scattering, and 1% higher in the relaxation-time approximation.", "Our own correction for the longest sound waves, which phono3py's mesh samples poorly, gives 13% of the conductivity.", "The grains' walls are taken to scatter every phonon. The conductivity in grains includes 0.39 W/(m K) of tunnelling, which was calculated again with the walls' scattering added to the modes' widths. The values by axis within one grain include tunnelling.", "Tunnelling isn't calculated again for the mean values without four-phonon scattering and with one isotope of each element, but is held at 0.39 W/(m K).", "By the fitted force constants, the lowest optical mode at Γ is 77 cm⁻¹, moving the atoms mostly perpendicular to c, with 38% of its kinetic energy on Sn, 37% on Te and 25% on O; and the lowest mode of the waves that double the cell, at A, is 52 cm⁻¹, moving the atoms mostly perpendicular to c, with 33% of its kinetic energy on Te, 33% on Sn, 24% on O and 10% on Co. A mode can be low because its atoms are heavy, so these shares needn't show which atom is held most loosely.", "A separate calculation of its harmonic spectrum, by frozen waves, found no imaginary mode at its own wavevectors."]}, "run_times": {"this_property": ["Drawing of randomly displaced supercells: 2 s on 4 vCPUs (AMD EPYC).", "r²SCAN+U single point, 82 runs (spin-polarised): from 17 s (54 atoms, 6 k-points) to 65 s (90 atoms, 6 k-points) on 16 vCPUs (AMD EPYC), summing to 54 min.", "PBEsol+U single point, 4 runs (18 atoms, spin-polarised): from 9 s (24 k-points, light settings) to 11 s (48 k-points) on 4 vCPUs (AMD EPYC), summing to 40 s.", "PBEsol+U single point (18 atoms, 245 k-points, spin-polarised): 12 s on 16 vCPUs (AMD EPYC).", "PBEsol+U search for the lowest filling of the orbitals, 2 runs (18 atoms, 18 k-points, spin-polarised, light settings): 6 to 22 s each on 4 vCPUs (AMD EPYC).", "PBEsol+U relaxation (18 atoms, 48 k-points, spin-polarised, 6 steps): 11 s on 16 vCPUs (AMD EPYC).", "PBEsol+U single point with band energies, 2 runs (18 atoms, 245 k-points, spin-polarised): 12 s (bands at 14 k-points) and 19 s (bands at 73 k-points) on 16 vCPUs (AMD EPYC).", "PBEsol+U DFPT permittivity and Born charges with their ground state (18 atoms, 75 k-points, further k-points of its own for the field's response, spin-polarised): 74 s on 16 vCPUs (AMD EPYC).", "phono3py and FourPhonon, phonon Boltzmann transport with three-phonon scattering and randomly sampled four-phonon processes, after a fit of force constants to given forces (18 atoms, 405 three-phonon q-points): 3.4 min on 16 vCPUs (AMD EPYC).", "Together these used 16 vCPU-hours."]}}